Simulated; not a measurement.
{"formula": "Cu2CdSnSeS3", "space_group": "Cm", "property": "lattice thermal conductivity", "of": {"temperature_K": 300}, "method": {"name": "the phonons' Boltzmann equation with three-phonon, four-phonon and isotope scattering, and wave-like tunnelling between branches, on forces from r²SCAN", "program": "The DFT code, phono3py 4.13 and FourPhonon 1.3, with our own scripts for the force constants", "known_error": "In our test of r²SCAN near 300 K on 44 crystals that are bonded in three dimensions, it lay typically 13% above single crystals' measured values and 50% above polycrystals', and one in ten was off by a factor of 2."}, "notes": ["Se and S are ordered here on sites with like surroundings, over which a real sample may mix them at random. The conductivity is the ordered model's. Scattering by disorder is left out, so the disordered alloy's may be several times lower, above all where it mixes unlike masses.", "The conductivity is a mean over directions, for the perfect lattice as it is at 0 K, whether or not that survives to this temperature.", "The force constants were fitted to the forces in 178 randomly displaced supercells, without the long-range forces of Born charges, for which the crystal's gap in r²SCAN is too narrow.", "The strongest bonds set the cubic forces' share, which says little of a loosely held atom.", "The carriers' medians are weighted by the heat that each mode carries, and that of the free path needn't be the product of the other two. These medians follow whichever modes still carry the heat, so more scattering can raise them.", "Branches are counted from the lowest at each wavevector.", "The phonons' mesh has 1,458 wavevectors, and a listed mode's share of the heat is that of all its equivalent wavevectors together. The modes nearest Γ also stand for the longer waves that the mesh misses, so their shares, and those of the lowest frequencies, depend on the mesh. The four-phonon rates are sampled at random, so the lifetime and share of a mode that is scattered mostly that way can be far off.", "Tunnelling between branches is in the conductivity, and is left out of the shares of the heat and of the medians.", "The grains' walls are taken to scatter every phonon. The values by axis within one grain have the bulk crystal's tunnelling.", "Wavevectors q are in the reciprocal axes of the conventional cell.", "The values leave out spin–orbit coupling.", "The remaining notes are on the crystal's structure and ground state.", "r²SCAN puts Cu's and Ag's filled d levels too high, so such a compound's gap is typically 0.6 to 1.1 eV too narrow, and can close."], "values": {"conductivity_W_per_m_K": 5.3, "conductivity_by_axis_W_per_m_K": {"a": 5.9, "b": 5.2, "c": 5.2}, "principal_conductivities_W_per_m_K": [4.8, 5.2, 5.9], "isotopically_pure_conductivity_W_per_m_K": 5.4, "conductivity_in_100_nm_grains_W_per_m_K": 2.3, "conductivity_by_axis_within_one_100_nm_grain_W_per_m_K": {"a": 2.6, "b": 2.4, "c": 2.1}, "frequency_below_which_heat_is_carried_in_100_nm_grains_cm-1": {"50%": 40, "90%": 82}, "percent_of_heat_by_the_lowest_three_branches_in_100_nm_grains": 78, "lattice_thermal_diffusivity_mm2_per_s": 3.0, "isochoric_heat_capacity_MJ_per_m3_K": 1.75, "heat_carriers": {"median_free_path_nm": 170, "median_speed_km_per_s": 2.2, "median_lifetime_ps": 76, "percent_of_heat_capacity_that_carries_half_the_heat": 0.36}, "frequency_below_which_heat_is_carried_cm-1": {"50%": 30, "90%": 57}, "percent_of_heat_by_frequency_cm-1": {"0 to 20": 20, "20 to 30": 30, "30 to 40": 25, "40 to 50": 12, "50 to 60": 4, "60 to 70": 2, "70 to 80": 2, "over 80": 5}, "percent_of_heat_by_branch": {"1": 33, "2": 32, "3": 25, "4": 1, "5": 1, "6": 2, "7 to 24": 6}, "modes_that_carry_the_most_heat": [{"branch": 3, "at": "q = (1/9, 0, 0)", "equivalent_wavevectors": 2, "frequency_cm-1": 27, "speed_km_per_s": 4.6, "lifetime_ps": 140, "percent_of_heat": 3.6}, {"branch": 3, "at": "q = (0, 1/9, 0)", "equivalent_wavevectors": 2, "frequency_cm-1": 21, "speed_km_per_s": 4.5, "lifetime_ps": 170, "percent_of_heat": 3.2}, {"branch": 3, "at": "q = (1/9, 1/9, 0)", "equivalent_wavevectors": 4, "frequency_cm-1": 32, "speed_km_per_s": 4.2, "lifetime_ps": 91, "percent_of_heat": 3.2}, {"branch": 3, "at": "q = (1/9, 1/9, −1/9)", "equivalent_wavevectors": 4, "frequency_cm-1": 32, "speed_km_per_s": 4.2, "lifetime_ps": 84, "percent_of_heat": 2.9}, {"branch": 3, "at": "q = (1/9, 0, −1/9)", "equivalent_wavevectors": 2, "frequency_cm-1": 27, "speed_km_per_s": 4.6, "lifetime_ps": 110, "percent_of_heat": 2.8}, {"branch": 3, "at": "q = (0, 0, 1/9)", "equivalent_wavevectors": 2, "frequency_cm-1": 27, "speed_km_per_s": 4.0, "lifetime_ps": 120, "percent_of_heat": 2.4}, {"branch": 1, "at": "q = (1/9, 1/9, −1/9)", "equivalent_wavevectors": 4, "frequency_cm-1": 14, "speed_km_per_s": 2.4, "lifetime_ps": 170, "percent_of_heat": 1.8}, {"branch": 2, "at": "q = (0, 1/9, 0)", "equivalent_wavevectors": 2, "frequency_cm-1": 11, "speed_km_per_s": 2.3, "lifetime_ps": 340, "percent_of_heat": 1.8}], "heat_capacity_weighted_anharmonic_linewidth_percent_of_frequency": 3.2, "that_linewidth_without_four_phonon_scattering_percent": 2.0, "cubic_forces_at_classical_thermal_displacements_percent_of_harmonic": 23, "four_phonon_percent_of_heat_carrying_phonons_scattering": 18, "tunnelling_percent_of_conductivity": 2}, "structure": {"cell": {"a": 7.983, "b": 7.986, "c": 6.79, "beta": 125.66}, "sites": [["Cu", "4b", 0, 0.2354, 0], ["Cd", "2a", 0.4931, 0, 0.4782], ["Sn", "2a", 0.9869, 0, 0.4844], ["Se", "2a", 0.3792, 0, 0.773], ["S", "2a", 0.8859, 0, 0.7622], ["S", "4b", 0.3524, 0.2596, 0.2079]], "relaxed_in": "r²SCAN", "starting_structure": "a calculated one from the Open Quantum Materials Database"}, "ground_state": {"method": "r²SCAN", "program": "dft", "energy_above_hull_meV_per_atom": 17, "magnetic_order": "none"}, "notes_on_the_results": {"notes": ["The direction of the lowest principal value lies 3° from the normal to a and b.", "The conductivity would be 22% higher without four-phonon scattering, and unchanged in the relaxation-time approximation.", "Our own correction for the longest sound waves, which phono3py's mesh samples poorly, gives 16% of the conductivity.", "Tunnelling isn't calculated again for the mean values without four-phonon scattering, with one isotope of each element and in grains, but is held at 0.11 W/(m K).", "By the fitted force constants, the lowest optical mode at Γ is 56 cm⁻¹, moving the atoms mostly along b, with 37% of its kinetic energy on Cu, 35% on Cd and 13% on Se; and the lowest mode of the waves that double the cell, at q = (1, 0, 1/2), is 43 cm⁻¹, moving the atoms mostly along a, with 47% of its kinetic energy on Cd, 25% on Sn and 22% on Se.", "A separate calculation of its harmonic spectrum, by frozen waves, found no imaginary mode at its own wavevectors."]}, "run_times": {"this_property": ["Drawing of randomly displaced supercells: 2 s on 4 vCPUs (AMD EPYC).", "r²SCAN single point, 182 runs: from 14 s (24 atoms, 36 k-points) to 77 s (40 atoms, 32 k-points) on 16 vCPUs, summing to 80 min.", "phono3py and FourPhonon, phonon Boltzmann transport with three-phonon scattering and randomly sampled four-phonon processes, after a fit of force constants to given forces (8 atoms, 1,458 three-phonon q-points): 4.7 min on 16 vCPUs (Intel Xeon).", "Together these used 23 vCPU-hours."]}}